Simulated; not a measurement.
{"material": "amorphous SiO₂/largely crystalline HfO₂ with an oxide layer of 50% Ga and 50% V", "family": "dipole layers between amorphous silica and largely crystalline hafnia", "design": {"dopant": "V", "codopant": "Ga", "share": 50}, "added_cations_1e14_per_cm2": {"Ga": 3.63, "V": 3.63}, "method": "Learned potentials made this structure. NEP89 quenched the two films, and PET-MAD relaxed them, and then, with every mass set to 25 u, melted the middle of the stack at 5000 K, held it at 3200 K for 4.5 ps, cooled it to 1400 K in 9 ps and then to 100 K, and relaxed it. r²SCAN at 500 eV (PAW, Γ point, dipole correction) then relaxed it for up to 12 steps, towards 0.12 eV/Å. Atoms tagged 0 stayed where the potentials put them, and those tagged 2 moved as one body. The undoped stacks' and crystalline oxides' values were calculated beforehand in the DFT code, with the same PAW files. A threshold shift is the vacuum step of a blank, which is the same stack with a layer of HfO₂, less this stack's.", "check_against_measurements": "This method missed its check: for six elements, differences between mean shifts were 0.32 V off, where 0.25 was allowed and predicting no change gives 0.44. That supports a large change's direction, and not its size. The other quantities are unchecked. No measured shift was compared for Ga. No measured shift was compared for V.", "limits": "There is no silicon channel, gate metal or fixed charge, and the layer was put at the interface by hand. The potentials have no explicit long-range electrostatics. PET-MAD's energies favour large dipoles more than r²SCAN's do, so it probably exaggerates differences between layers. The slab's free faces can set its gap. The melt's height is fixed by an assumed volume for each oxide, which the added thickness mostly repeats.", "note": "This is one small glass. Its step scatters from glass to glass by 0.6 to 1.2 V, depending on the layer, so only the mean of many is a prediction. A state's shares are as the DFT code divides it among the atoms, and another division would give other shares.", "zero_of_the_shifts": "The blank only adds HfO₂ to HfO₂, which should shift nothing, yet its vacuum step lies 0.26 ± 0.05 V from that of the stack with no layer, for an unknown cause. So the zero of these shifts is unsure by about that much, and those from the blank were mostly more negative than the measured ones. This layer's mean shift is negative from the blank and positive from the stack with no layer, so the calculation doesn't show which way it moves a threshold.", "threshold_shift_of_all_cells_V": {"mean": -0.063, "standard_error": 0.073, "cells": 124, "mean_from_the_stack_with_no_layer": 0.216}, "r2SCAN": {"vacuum_step_hafnia_less_silica_eV": -1.294, "slab_gap_eV": 2.255, "highest_filled_state_shares": {"O": 0.92, "Si": 0.0, "Hf": 0.03, "V": 0.01, "Ga": 0.03}, "lowest_empty_state_shares": {"O": 0.24, "Si": 0.0, "Hf": 0.04, "V": 0.72, "Ga": 0.0}, "threshold_shift_V": 0.378, "largest_force_left_eV_per_angstrom": 0.05, "dopants": {"Ga": {"effective_coordination_number": 3.59, "oxygen_bond_angstrom": 1.823, "share_of_its_oxygens_on_Si": 0.38, "share_of_its_oxygens_on_Hf": 0.62}, "V": {"effective_coordination_number": 3.93, "oxygen_bond_angstrom": 1.724, "share_of_its_oxygens_on_Si": 0.0, "share_of_its_oxygens_on_Hf": 0.82}}, "Si_O_Si_bridges": 45, "oxygens_on_one_Si": 6, "O_O_bonds": 0}, "structure_from_the_learned_potentials": {"cell_angstrom": [10.5, 10.5, 30.0], "elements": "O O O O O O O O O O Si O O Si O Si O Si Si Si O O Si O Si Si O O O O O O O O O Si Si Si Si O O O O Si Si Si Si O O O O O O Si O Si Si Si O Si Si O O O Si O O O O O O O O O Hf O O Hf O O O O Hf Hf O Hf Hf O O O O O O O Hf Hf Hf O O O Hf O O O O Hf O O O O O Hf Hf O O O O Hf O O O Hf Hf O O Hf Hf O O O Hf O Hf O O Hf Hf O Hf O Hf O O O V O O Ga V V O O O O O O Ga O O O O O Ga O O V O Ga", "tags": "111111010110011001101100110001111110100000001100101011010100010101000000212212122222111121121111122112211112221212222211212122112222211111212211111111111111111111111111", "positions_angstrom": [[2.101, 4.734, 12.282], [3.219, 7.511, 12.974], [9.67, 10.184, 11.135], [1.542, 0.478, 10.088], [10.224, 4.606, 11.038], [1.14, 1.881, 14.887], [4.453, 9.65, 7.106], [9.765, 0.852, 13.456], [8.537, 1.467, 6.657], [8.493, 6.634, 14.519], [3.506, 4.284, 11.506], [7.376, 3.233, 5.344], [0.946, 4.693, 7.346], [4.968, 2.82, 13.656], [5.761, 0.049, 10.867], [6.876, 3.673, 9.268], [5.668, 2.308, 6.869], [6.014, 0.151, 12.461], [1.848, 2.027, 10.564], [7.638, 4.477, 6.385], [7.588, 4.656, 10.331], [6.969, 2.122, 9.757], [7.037, 1.801, 6.13], [3.736, 7.984, 9.165], [0.378, 2.042, 13.503], [0.044, 10.335, 9.816], [4.227, 7.091, 6.758], [0.634, 2.072, 6.938], [2.06, 8.692, 7.239], [9.508, 8.619, 13.157], [4.676, 4.046, 12.581], [3.843, 5.498, 10.455], [7.528, 10.162, 12.741], [1.05, 2.08, 11.986], [8.715, 6.603, 11.593], [10.15, 5.696, 7.37], [9.255, 7.037, 13.096], [1.544, 3.213, 7.675], [5.978, 0.838, 9.516], [6.539, 0.26, 5.752], [0.088, 8.867, 9.072], [5.784, 6.479, 8.735], [7.687, 3.846, 7.883], [4.573, 2.698, 7.995], [4.778, 7.933, 12.814], [4.657, 6.84, 9.928], [0.469, 8.68, 7.49], [9.09, 5.178, 6.245], [5.24, 7.521, 11.281], [5.279, 3.87, 8.91], [4.986, 9.545, 13.055], [10.352, 9.984, 6.714], [3.258, 2.77, 10.928], [9.119, 10.118, 12.641], [9.738, 0.863, 8.844], [0.491, 4.661, 12.45], [5.798, 6.813, 7.128], [8.998, 5.468, 10.404], [4.536, 1.378, 8.951], [9.944, 0.983, 7.244], [3.575, 8.362, 7.576], [0.243, 6.217, 13.09], [6.461, 5.6, 6.298], [10.253, 9.404, 16.87], [6.073, 9.755, 6.969], [5.913, 1.682, 12.953], [9.519, 5.755, 8.863], [6.605, 8.215, 6.817], [3.15, 3.108, 7.334], [6.627, 10.364, 8.385], [1.504, 2.949, 9.263], [10.481, 7.232, 6.973], [4.672, 1.331, 22.838], [2.493, 8.373, 17.02], [1.169, 8.052, 24.228], [1.167, 9.306, 22.645], [7.655, 0.35, 18.918], [6.418, 5.468, 23.128], [7.492, 4.113, 16.739], [1.172, 6.581, 22.84], [6.418, 4.093, 24.598], [8.166, 9.308, 22.645], [9.919, 5.47, 23.128], [4.671, 2.801, 24.23], [10.042, 4.125, 16.647], [8.688, 5.73, 16.786], [8.319, 9.942, 17.175], [9.953, 5.29, 21.028], [8.169, 6.584, 22.838], [10.337, 3.617, 13.489], [1.273, 9.979, 19.099], [1.172, 4.055, 22.648], [4.027, 2.467, 19.736], [1.238, 2.065, 20.358], [1.533, 4.626, 16.9], [1.336, 6.105, 20.332], [5.929, 1.378, 19.361], [2.921, 1.653, 24.655], [2.919, 4.094, 24.606], [0.04, 6.718, 16.999], [8.202, 4.319, 20.477], [9.914, 1.655, 24.655], [2.921, 6.905, 24.656], [6.524, 5.481, 20.9], [2.602, 7.892, 20.572], [2.723, 0.979, 18.97], [8.049, 8.359, 18.727], [6.418, 9.345, 24.603], [8.169, 1.336, 22.829], [4.669, 6.583, 22.836], [3.049, 5.244, 20.978], [9.917, 0.218, 23.129], [4.359, 8.954, 20.567], [6.418, 6.902, 24.655], [9.919, 6.904, 24.654], [4.675, 9.308, 22.643], [4.666, 4.056, 22.647], [2.919, 0.219, 23.128], [8.704, 1.212, 16.51], [4.508, 10.388, 19.154], [1.168, 1.331, 22.845], [4.763, 4.184, 20.443], [4.671, 8.052, 24.228], [1.084, 2.234, 17.841], [2.919, 9.346, 24.597], [8.169, 2.802, 24.224], [5.34, 3.948, 16.8], [2.805, 10.378, 21.014], [8.169, 4.06, 22.642], [6.424, 1.652, 24.652], [8.168, 8.053, 24.229], [9.918, 4.096, 24.599], [6.421, 0.216, 23.127], [0.896, 4.517, 19.05], [5.289, 5.061, 18.673], [6.621, 6.815, 19.04], [7.945, 9.472, 20.456], [3.062, 0.768, 17.07], [1.169, 2.804, 24.232], [6.378, 0.128, 21.056], [2.92, 5.466, 23.132], [9.914, 9.346, 24.6], [0.191, 7.818, 20.227], [3.217, 3.538, 16.677], [0.814, 8.188, 16.462], [5.696, 7.17, 13.896], [8.283, 5.582, 18.83], [2.789, 1.861, 15.675], [1.023, 9.28, 20.605], [0.396, 2.861, 19.216], [6.335, 8.11, 20.607], [5.631, 3.577, 14.907], [1.882, 5.578, 15.275], [4.729, 7.744, 18.721], [6.559, 2.996, 20.417], [9.082, 2.898, 19.147], [8.743, 2.828, 17.124], [7.231, 9.255, 15.753], [6.944, 6.737, 16.833], [5.801, 2.245, 17.602], [1.002, 8.199, 14.812], [3.677, 2.005, 14.123], [1.96, 6.79, 13.969], [4.315, 6.249, 16.426], [9.923, 10.181, 20.979], [3.576, 7.102, 17.588], [2.393, 6.062, 18.31], [6.864, 7.609, 15.148]]}, "structure_after_r2SCAN": {"cell_angstrom": [10.5, 10.5, 30.0], "elements": "O O O O O O O O O O Si O O Si O Si O Si Si Si O O Si O Si Si O O O O O O O O O Si Si Si Si O O O O Si Si Si Si O O O O O O Si O Si Si Si O Si Si O O O Si O O O O O O O O O Hf O O Hf O O O O Hf Hf O Hf Hf O O O O O O O Hf Hf Hf O O O Hf O O O O Hf O O O O O Hf Hf O O O O Hf O O O Hf Hf O O Hf Hf O O O Hf O Hf O O Hf Hf O Hf O Hf O O O V O O Ga V V O O O O O O Ga O O O O O Ga O O V O Ga", "tags": "111111010110011001101100110001111110100000001100101011010100010101000000212212122222111121121111122112211112221212222211212122112222211111212211111111111111111111111111", "positions_angstrom": [[2.188, 4.691, 12.206], [3.418, 7.466, 12.835], [9.775, 10.212, 11.129], [1.604, 0.463, 10.004], [10.242, 4.538, 11.005], [1.359, 1.874, 14.786], [4.453, 9.65, 7.106], [9.894, 0.816, 13.458], [8.537, 1.467, 6.657], [8.705, 6.578, 14.43], [3.583, 4.271, 11.392], [7.376, 3.233, 5.344], [0.946, 4.693, 7.346], [5.16, 2.868, 13.452], [5.795, 0.01, 10.846], [6.876, 3.673, 9.268], [5.668, 2.308, 6.869], [6.137, 0.128, 12.417], [1.911, 1.998, 10.511], [7.638, 4.477, 6.385], [7.609, 4.64, 10.334], [6.963, 2.123, 9.757], [7.037, 1.801, 6.13], [3.736, 7.984, 9.165], [0.502, 2.01, 13.46], [0.089, 10.343, 9.784], [4.227, 7.091, 6.758], [0.634, 2.072, 6.938], [2.06, 8.692, 7.239], [9.644, 8.6, 13.109], [4.847, 4.063, 12.357], [3.835, 5.535, 10.392], [7.646, 10.129, 12.679], [1.13, 2.047, 11.932], [8.808, 6.601, 11.541], [10.15, 5.696, 7.37], [9.415, 7.021, 13.005], [1.544, 3.213, 7.675], [5.978, 0.838, 9.516], [6.539, 0.26, 5.752], [0.088, 8.867, 9.072], [5.784, 6.479, 8.735], [7.687, 3.846, 7.883], [4.573, 2.698, 7.995], [4.962, 7.918, 12.72], [4.68, 6.858, 9.9], [0.469, 8.68, 7.49], [9.09, 5.178, 6.245], [5.389, 7.537, 11.181], [5.279, 3.87, 8.91], [5.126, 9.524, 13.046], [10.352, 9.984, 6.714], [3.321, 2.751, 10.848], [9.237, 10.104, 12.625], [9.738, 0.863, 8.844], [0.573, 4.605, 12.379], [5.798, 6.813, 7.128], [9.028, 5.431, 10.387], [4.536, 1.378, 8.951], [9.944, 0.983, 7.244], [3.575, 8.362, 7.576], [0.377, 6.181, 12.975], [6.461, 5.6, 6.298], [10.576, 9.426, 16.604], [6.073, 9.755, 6.969], [6.099, 1.68, 12.842], [9.519, 5.755, 8.863], [6.605, 8.215, 6.817], [3.15, 3.108, 7.334], [6.627, 10.364, 8.385], [1.504, 2.949, 9.263], [10.481, 7.232, 6.973], [5.048, 1.306, 22.546], [2.812, 8.356, 16.789], [1.546, 8.027, 23.935], [1.543, 9.281, 22.352], [8.022, 0.343, 18.648], [6.794, 5.442, 22.835], [7.822, 4.105, 16.433], [1.548, 6.556, 22.547], [6.794, 4.068, 24.305], [8.542, 9.283, 22.352], [10.295, 5.444, 22.835], [5.047, 2.775, 23.937], [10.359, 4.134, 16.462], [9.007, 5.73, 16.513], [8.642, 9.937, 16.907], [10.309, 5.282, 20.746], [8.545, 6.558, 22.545], [10.442, 3.579, 13.45], [1.639, 9.964, 18.804], [1.549, 4.03, 22.355], [4.383, 2.456, 19.455], [1.593, 2.01, 20.071], [1.871, 4.573, 16.698], [1.699, 6.098, 20.071], [6.296, 1.372, 19.083], [3.297, 1.628, 24.363], [3.295, 4.069, 24.313], [0.37, 6.72, 16.77], [8.563, 4.305, 20.193], [10.291, 1.629, 24.362], [3.297, 6.879, 24.363], [6.878, 5.466, 20.628], [2.971, 7.887, 20.297], [3.089, 0.971, 18.695], [8.414, 8.347, 18.448], [6.795, 9.319, 24.31], [8.546, 1.311, 22.536], [5.046, 6.558, 22.544], [3.42, 5.237, 20.693], [10.293, 0.193, 22.836], [4.738, 8.948, 20.276], [6.794, 6.877, 24.362], [10.295, 6.879, 24.361], [5.052, 9.282, 22.35], [5.043, 4.03, 22.354], [3.295, 0.193, 22.835], [9.011, 1.207, 16.24], [4.879, 10.384, 18.869], [1.544, 1.306, 22.552], [5.115, 4.161, 20.175], [5.047, 8.027, 23.935], [1.457, 2.243, 17.561], [3.296, 9.32, 24.304], [8.545, 2.777, 23.931], [5.677, 3.952, 16.573], [3.172, 10.36, 20.72], [8.546, 4.035, 22.349], [6.8, 1.626, 24.36], [8.545, 8.028, 23.936], [10.294, 4.071, 24.306], [6.798, 0.19, 22.834], [1.253, 4.476, 18.834], [5.601, 5.064, 18.416], [6.962, 6.792, 18.795], [8.317, 9.462, 20.163], [3.43, 0.72, 16.806], [1.545, 2.779, 23.939], [6.745, 0.12, 20.77], [3.296, 5.441, 22.84], [10.29, 9.32, 24.307], [0.568, 7.802, 19.912], [3.566, 3.505, 16.486], [1.129, 8.189, 16.238], [5.939, 7.136, 13.729], [8.611, 5.557, 18.567], [3.056, 1.846, 15.476], [1.408, 9.26, 20.31], [0.743, 2.828, 18.946], [6.704, 8.112, 20.338], [5.865, 3.641, 14.662], [2.15, 5.451, 15.033], [5.082, 7.742, 18.457], [6.913, 2.992, 20.127], [9.429, 2.874, 18.882], [9.059, 2.824, 16.846], [7.492, 9.215, 15.563], [7.193, 6.668, 16.658], [6.181, 2.241, 17.323], [1.287, 8.143, 14.588], [3.832, 2.101, 13.887], [2.159, 6.682, 13.76], [4.602, 6.279, 16.144], [10.304, 10.16, 20.687], [3.901, 7.1, 17.347], [2.728, 6.04, 18.057], [7.045, 7.57, 15.028]]}, "run_times": ["melt and quench of 2 cells with the learned potential PET-MAD, 64 runs (168 atoms): 2,579 to 6,578 s each on 4 vCPUs (AMD EPYC, Intel Xeon).", "r²SCAN relaxation, 128 runs (168 atoms): 126 to 1,663 s each on 16 vCPUs (AMD EPYC, Intel Xeon).", "HSE06 single point, 4 runs (168 atoms): 616 to 1,709 s each on 16 vCPUs (AMD EPYC, Intel Xeon)."]}